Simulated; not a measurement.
{"formula": "MgCdS2", "space_group": "P1", "property": "spin–orbit splittings at the band edges", "method": {"name": "r²SCAN with spin–orbit coupling", "program": "dft", "known_error": "In our tests on 11 semiconductors with no atom heavier than tellurium, r²SCAN's split-off energies were typically 5% under the measured ones (in Carrier and Wei, arXiv:cond-mat/0403409), while its gaps are usually too narrow, and its spin splittings have had only one test against measurement (Sakano et al., arXiv:1205.3005)."}, "notes": ["The bands, and so the gap, were made self-consistent with spin–orbit coupling, with no atom moved.", "Coordinates of k are in the reciprocal axes of the conventional cell.", "The remaining notes are on the crystal's structure and ground state.", "The gap in r²SCAN is typically 20 to 30% too narrow, by our tests."], "caution": "The crystal's structure or ground state is in some doubt; see the notes after the results.", "values": {"r²SCAN_gap_without_the_coupling_eV": 2.48, "r²SCAN_gap_with_the_coupling_eV": 2.48, "valence_top_at": "near k = (0, 0.04, −0.08)", "conduction_bottom_at": "Γ", "valence_spin_splitting_meV": 10, "valence_spin_splitting_coefficient_α_eV_Å": 0.09, "conduction_spin_splitting_meV": 0, "conduction_spin_splitting_coefficient_α_eV_Å": "under 0.05"}, "structure": {"cell": {"a": 3.907, "b": 6.329, "c": 7.773, "alpha": 89.49, "beta": 76.39, "gamma": 89.11}, "sites": [["Mg", "1a", 0, 0, 0], ["Mg", "1a", 0.4588, 0.4133, 0.7128], ["Cd", "1a", 0.3243, 0.4967, 0.2467], ["Cd", "1a", 0.8779, 0.9135, 0.5434], ["S", "1a", 0.0435, 0.3019, 0.5366], ["S", "1a", 0.2883, 0.7873, 0.7396], ["S", "1a", 0.4893, 0.2387, 0.9952], ["S", "1a", 0.8219, 0.7585, 0.25]], "relaxed_in": "r²SCAN", "starting_structure": "a calculated one from the Alexandria database"}, "ground_state": {"method": "r²SCAN", "program": "dft", "energy_above_hull_meV_per_atom": 76, "magnetic_order": "none"}, "notes_on_the_results": {"notes": ["Without the coupling, neither edge is a threefold level that lies clear of the other bands, so no split-off energy is given.", "Spins at the valence edge: the band's two branches lie 10 meV apart. The edge lies 0.081 Å⁻¹ from Γ, where time reversal makes them meet, and 3.3 meV higher than the band there. Near Γ they part by 2αk, with a linear coefficient α of 0.09 eV Å roughly along [2 1 −3], 0.05 roughly along [2 1 0], and next to nothing at right angles to both. The spins mix Rashba's pattern with Dresselhaus's. Their component along any one axis makes up at most 73% of their squared length, with each direction of k weighted by its splitting squared. Rashba's pattern makes up 66% of the spins' squared length, with the same weights.", "Spins at the conduction edge: the band's two branches lie within 1 meV of each other. Near Γ they have no splitting that is linear in k, or one with a coefficient under 0.05 eV Å. The fit gives about 0.019, which is too small to be resolved here.", "The remaining notes are on the crystal's structure and ground state.", "Another structure of this formula, one built by analogy in space group P-4m2, lies 59 meV per atom below the crystal."]}, "run_times": {"this_property": ["r²SCAN+SOC single point with band energies (8 atoms, 54 k-points, with a search for the band edges over many further k-points): 22 s on 16 vCPUs (AMD EPYC)."]}}